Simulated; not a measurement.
{"formula": "Sr2Ni5Zn5", "space_group": "Pmmm", "property": "relaxed structure and formation energy", "method": {"name": "r²SCAN", "program": "dft", "known_error": "On alloys and other crystals with few anions or none in our tests, it missed measured formation enthalpies by 0.05 eV per atom and volumes by 1.5% on average. Its competing phases and elements may have used any of our builds. Put on one zero, their energies agreed within 0.13 meV per atom in nine of ten, but about one magnetic run in fifty ended in another state."}, "notes": ["A learned potential took the relaxation's first steps, and DFT finished it. No distortion of lower symmetry was looked for, except any that an order of spins or orbitals brings, so the crystal may be unstable against one.", "The hull is built from a list of measured and predicted phases of these elements, in the same method. Most of those were relaxed by a learned potential and then loosely by DFT, which in a few left the potential's cell as it was.", "In our tests the cohesive energies of 22 transition metals missed by 0.4 eV per atom on average, and a compound carries its elements' errors in proportion.", "The states at the Fermi level are averaged over about 0.1 eV.", "A label such as Sr1 counts that element's sites, in the structure's order.", "The formation energy is relative to fcc Sr (ferromagnetic in r²SCAN, unlike the real metal; the moments lower that metal by about 8 meV per Sr atom), ferromagnetic fcc Ni and hcp Zn.", "Our list of phases has no other structure of this formula, so none was compared."], "structure": {"cell": {"a": 3.912, "b": 5.271, "c": 9.165}, "sites": [["Sr", "1a", 0, 0, 0], ["Sr", "1g", 0, 0.5, 0.5], ["Ni", "1d", 0.5, 0, 0.5], ["Ni", "4v", 0.5, 0.2473, 0.2526], ["Zn", "1f", 0.5, 0.5, 0], ["Zn", "2q", 0, 0, 0.3327], ["Zn", "2r", 0, 0.5, 0.1788]], "relaxed_in": "r²SCAN", "before_relaxation": {"source": "a calculated one from the Alexandria database", "space_group": "Pmmm", "cell": {"a": 3.968, "b": 5.334, "c": 9.288}, "sites": [["Sr", "1a", 0, 0, 0], ["Sr", "1g", 0, 0.5, 0.5], ["Ni", "1d", 0.5, 0, 0.5], ["Ni", "4v", 0.5, 0.2475, 0.2523], ["Zn", "1f", 0.5, 0.5, 0], ["Zn", "2q", 0, 0, 0.3331], ["Zn", "2r", 0, 0.5, 0.1794]]}}, "values": {"formation_energy_eV_per_atom": -0.198, "energy_above_hull_meV_per_atom": 35, "cohesive_energy_eV_per_atom": 3.05, "band_gap_eV": 0.0, "states_at_fermi_level_per_eV_per_atom": 0.44, "unenhanced_sommerfeld_coefficient_mJ_per_K2_per_mol_of_atoms": 1.03, "density_g_per_cm3": 6.99, "volume_Å3_per_atom": 15.75, "magnetic_order": "none", "dimensions_of_bonding": 3, "is_polar": false, "nearest_neighbours_Å": {"Ni–Zn": 2.46, "Zn–Zn": 2.55, "Sr–Zn": 2.94}, "neighbours": {"Sr1": "10 Zn (2 at 3.05, 4 at 3.10 and 4 at 3.28 Å), 8 Ni at 3.30 Å and 2 Sr at 3.91 Å", "Sr2": "6 Zn (2 at 2.94 and 4 at 3.05 Å) and 12 Ni at 3.28 Å", "Ni1": "4 Zn at 2.49 Å, 4 Ni at 2.62 Å and 4 Sr at 3.28 Å [icosahedron]", "Ni2": "5 Zn (4 at 2.46 and 1 at 2.67 Å), 3 Ni (1 at 2.61, 1 at 2.62 and 1 at 2.66 Å) and 4 Sr (2 at 3.28 and 2 at 3.30 Å) [icosahedron]", "Zn1": "4 Zn at 2.55 Å, 4 Ni at 2.67 Å and 4 Sr at 3.28 Å [icosahedron]", "Zn2": "6 Ni (4 at 2.46 and 2 at 2.49 Å), 3 Zn (2 at 2.99 and 1 at 3.07 Å) and 3 Sr at 3.05 Å", "Zn3": "4 Ni at 2.46 Å, 4 Zn (2 at 2.55 and 2 at 2.99 Å) and 3 Sr (1 at 2.94 and 2 at 3.10 Å)"}, "lowest_mixture_of_other_formulas": [{"formula": "SrNi2Zn3", "space_group": "Cmcm", "share_of_atoms": 0.5, "formation_energy_eV_per_atom": -0.267, "structure_is_from": "OQMD"}, {"formula": "SrNi2Zn", "space_group": "R-3m", "share_of_atoms": 0.333, "formation_energy_eV_per_atom": -0.17, "structure_is_from": "OQMD"}, {"formula": "NiZn", "space_group": "P4/mmm", "share_of_atoms": 0.167, "formation_energy_eV_per_atom": -0.254, "structure_is_from": "the Materials Project"}], "energy_above_that_mixture_meV_per_atom": 35}, "notes_on_the_results": {"notes": ["The relaxed crystal is itself among the listed phases, one from Alexandria.", "No lower state came from starting with parallel spins."]}, "run_times": {"relaxation_and_ground_state": ["The learned potential PET-OMat, first guess at the structure, which DFT may not use (12 atoms): 18 s on 4 vCPUs (AMD EPYC).", "r²SCAN single point, 5 runs (12 atoms): from 14 s (168 k-points, light settings) to 33 s (448 k-points) on 4 vCPUs (AMD EPYC), summing to 2.1 min.", "r²SCAN relaxation, 2 runs (12 atoms): 12 s (210 k-points, 5 steps) and 19 s (448 k-points, 4 steps) on 16 vCPUs (AMD EPYC).", "r²SCAN single point with band energies (12 atoms, 210 k-points, bands at 225 k-points): 12 s on 16 vCPUs (AMD EPYC).", "Together these used 21 vCPU-minutes."]}}